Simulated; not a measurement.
{"fragment": "CH3CHCH", "formula": "C3H5", "face": "tetragonal MoSi₂(110)", "about": "Part of a network of reactions for the thermal atomic layer deposition of MoSi2 on itself. The slab was cut from the crystal at rev-vdW-DF2's lattice (a = 3.215, c = 7.867 Å), and is 6.8 Å thick, with its lowest 50% of atoms held and Mo and Si outermost. In rev-vdW-DF2 its surface energy is 8% above that of the lowest face that was tried, (112), at chemical potentials midway between those of the film's equilibria with its two neighbouring solids. In rev-vdW-DF2's tests of this slab with Cl, CO and an adatom, a finer k-mesh than the energies' moved an energy of adsorption by up to 0.005 eV (0.2%), a wider cell (where the site was the same) by 0.007 eV (0.3%), and more held layers by 0.04 eV (2.1%), where the percentages are of those energies' mean size. The film is taken to be this form of the crystal, though it may grow in another, or be amorphous.", "method": "Plane-wave PAW DFT. rev-vdW-DF2 made the structures and vibrations, from starts that learned potentials proposed, and r²SCAN+rVV10, optB88-vdW and RPBE are single points on those structures. optB88-vdW is close kin to rev-vdW-DF2, so their agreement shows little, and RPBE has no dispersion, so it binds large fragments too weakly. A star marks what is adsorbed. Each fragment is alone in its cell on a clean face, where a film that grows is crowded and rough. Energies are electronic, with no zero-point energy unless they say so. The slab is Mo28Si56, with its lowest 42 atoms held, in a cell of 1.25 nm² by 25 Å, with a dipole correction. Its k-mesh is 2×2 shifted for structures and 3×3 for energies, which are extrapolated from a Gaussian smearing of 0.2 eV. Each energy had a search for lower electronic states. rev-vdW-DF2's also tested for a magnet, and the other methods have spin only where it found one. Free molecules and solids were relaxed in rev-vdW-DF2 too, in cells and meshes of their own, and each method has one cutoff for them and the slab. Atoms count as bonded within 1.22 times the sum of their covalent radii plus 0.1 Å, and hollows of different stacking aren't told apart. Wavenumbers are with the slab held still, so by the reduced mass the stretch of a bond to one of its atoms is too low, by up to about half where that atom is much the lighter.", "search": "The learned potential PET-MAD relaxed 112 starts, which were made by docking it at random sites. It then tried 64 changes to the lowest. Another learned potential relaxed 144 more starts. DFT relaxed 5 of the proposed structures.", "known_errors": ["Against 9 binding energies of H, O and small molecules on Ru, Rh and Ir, derived from measurements, the mean absolute error was 0.33 eV (29% of the mean size) in rev-vdW-DF2, 0.49 (43%) in r²SCAN+rVV10, 0.33 (29%) in optB88-vdW and 0.29 (25%) in RPBE. In rev-vdW-DF2, all of them were too strong. RPBE's error is mostly that of NH₃ and two alkanes, which it binds too weakly or not at all. In rev-vdW-DF2, 7 differences between them of over 0.2 eV (0.61 on average) were 25% off, and 100% had the right sign. So rev-vdW-DF2 missed our pass mark (0.2 eV and 25%, with differences under 50% off and 85% right in sign). Trends between faces are barely tested. No measured case had a halogen, a precursor or a large ligand, or was on Mo or a compound.", "A random 75 early fragments were searched again, about three times as hard and from another seed. In rev-vdW-DF2 that found a state over 0.1 eV lower (3% of a mean formation energy) in 6 of them, by at most 0.8 eV. The larger ones among them had had about 50 to 65 starts on PET-MAD, where later ones have 112."], "formation_energy_eV": {"reaction": "3 CH4(g) → CH3CHCH* + 3.5 H2(g)", "rev-vdW-DF2": 2.04, "r²SCAN+rVV10": 2.37, "optB88-vdW": 2.04, "RPBE": 3.07, "range": "1.03 eV, 43% of their mean size (0.33 eV without RPBE)", "signs": "agree"}, "in_rev-vdW-DF2": {"bonded": "C to 1 Mo and 1 Si; C to 1 Mo", "bonds_to_the_slab_Å": {"C1–Si(s)": [1.89], "C1–Mo(s)": [2.31], "C3–Mo(s)": [2.38]}, "own_bonds_Å": {"C1–H2": 1.1, "C1–C3": 1.41, "C3–H4": 1.1, "C3–C5": 1.51, "C5–H6": 1.1, "C5–H7": 1.1, "C5–H8": 1.1}, "bader_charge_e": -0.99, "bader_charges_e": {"C1": -0.88, "H2": 0.02, "C3": -0.16, "H4": -0.0, "C5": 0.04, "H6": 0.0, "H7": 0.0, "H8": -0.0}, "work_function_eV": {"clean": 4.45, "with_it": 4.28}, "d_band_centre_of_the_bonded_atoms_when_clean_eV": -0.11, "largest_move_of_a_slab_atom_Å": 0.35, "wavenumbers_cm-1": "75 116 194 256 273 306 441 633 794 822 926 1001 1023 1166 1180 1350 1372 1425 1439 2910 2933 2943 2977 3008", "poses_and_their_eV_above_it_on_the_structures_mesh": [["C to 1 Mo and 1 Si; C to 1 Mo", 0.0], ["C to 1 Mo and 1 Si (×2); H to 1 Mo", 0.05], ["C to 1 Mo and 1 Si; C to 1 Mo", 0.06], ["C to 1 Mo and 1 Si (×2); C to 1 Mo; H to 1 Mo", 0.19]], "structure_Å": "C1 0.00 0.00 1.71; H2 -0.96 -0.27 2.18; C3 1.16 -0.64 2.21; H4 2.10 -0.06 2.22; C5 1.07 -1.67 3.31; H6 1.05 -1.17 4.30; H7 1.94 -2.34 3.31; H8 0.17 -2.28 3.21; Si(s) -0.14 1.27 0.32; Mo(s) 0.70 -1.39 0.00"}, "run_times": ["a search for a fragment's poses with the learned potential PET-MAD (92 atoms): 515 s on 16 vCPUs (Intel Xeon).", "relaxations with a learned potential, and not DFT (92 atoms): 13 s on one shared H100.", "rev-vdW-DF2 relaxation of a slab, 6 runs (84 to 92 atoms): 23 to 192 s each on 16 vCPUs (AMD EPYC, Intel Xeon).", "rev-vdW-DF2 single point on a slab, with a search for lower electronic states, 4 runs (84 to 92 atoms): 23 to 313 s each on 16 vCPUs (AMD EPYC).", "r²SCAN+rVV10 single point on a slab, with a search for lower electronic states, 2 runs (84 to 92 atoms): 89 to 114 s each on 16 vCPUs (AMD EPYC).", "optB88-vdW single point on a slab, with a search for lower electronic states, 2 runs (84 to 92 atoms): 34 to 52 s each on 16 vCPUs (AMD EPYC, Intel Xeon).", "RPBE single point on a slab, with a search for lower electronic states, 2 runs (84 to 92 atoms): 37 to 70 s each on 16 vCPUs (AMD EPYC, Intel Xeon).", "rev-vdW-DF2 force constants of an adsorbate by finite differences in the DFT code, 2 runs (92 atoms): 403 to 451 s each on 16 vCPUs (AMD EPYC)."]}